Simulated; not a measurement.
{"formula": "Tl4WO5", "space_group": "I4/m", "property": "effective masses", "method": {"name": "r²SCAN without spin–orbit coupling or phonons, as the bare bands' conductivity masses, averaged over each edge's carriers at 300 K", "program": "The DFT code and BoltzTraP2 26.3.1", "known_error": "In our tests against HSE06 with spin–orbit coupling, r²SCAN's mean masses were 8% off for the electrons of 12 semiconductors and 13% off for the holes of nine, which were mostly too light."}, "notes": ["A carrier's mass is the harmonic mean over directions.", "The distance to the next band is the least at one k-point, among the states within 0.1 eV of the edge.", "Spin–orbit coupling on its heavy atoms can change the masses markedly.", "Coordinates of k are in the reciprocal axes of the conventional cell.", "The remaining notes are on the crystal's structure and ground state.", "The gap in r²SCAN is typically 20 to 30% too narrow, by our tests.", "With spin–orbit coupling a gap in r²SCAN is usually too narrow, so it needn't be nearer the real one than the gap without."], "caution": "Some of these results are doubtful; see the notes after them.", "structure": {"cell": {"a": 9.654, "c": 3.894}, "sites": [["Tl", "8h", 0.2007, 0.4091, 0], ["W", "2a", 0, 0, 0], ["O", "2b", 0, 0, 0.5], ["O", "8h", 0.1427, 0.8616, 0]], "relaxed_in": "r²SCAN", "starting_structure": "a calculated one from the Alexandria database"}, "values": {"electron_mass_mₑ": 0.93, "electron_masses_by_direction_mₑ": {"in the ab plane": 1.1, "along c": 0.68}, "electron_density_of_states_mass_mₑ": 3.8, "effective_density_of_conduction_states_at_300_K_per_cm3": 1.9e+20, "conduction_bottom_at": "near k = (0.27, 0.27, 0.14)", "distance_to_the_next_conduction_band_eV": 0.05, "hole_mass_mₑ": 0.75, "hole_masses_by_direction_mₑ": {"in the ab plane": 0.95, "along c": 0.53}, "hole_density_of_states_mass_mₑ": 1.2, "effective_density_of_valence_states_at_300_K_per_cm3": 3.4e+19, "valence_top_at": "near k = (1, 0, 0.26)", "distance_to_the_next_valence_band_eV": 0.72}, "ground_state": {"method": "r²SCAN", "program": "dft", "energy_above_hull_meV_per_atom": 11, "magnetic_order": "none"}, "notes_on_the_results": {"notes": ["With spin–orbit coupling the conduction bottom is at Γ, so the electrons' masses may differ from these."]}, "run_times": {"this_property": ["r²SCAN single point with band energies, 3 runs (10 atoms, 48 k-points): from 6 s (bands at 2 k-points) to 10 s (bands at 50 k-points) on 4 vCPUs (Intel Xeon), summing to 24 s.", "r²SCAN single point with band energies, 4 runs (10 atoms, 48 k-points): from 10 s (bands at 276 k-points) to 20 s (bands at 320 k-points) on 16 vCPUs (Intel Xeon), summing to 55 s.", "BoltzTraP2, band interpolation and Boltzmann transport (10 atoms, 5 bands, 593 irreducible k-points): 22 s on 4 vCPUs (AMD EPYC).", "Together these used 18 vCPU-minutes."]}}